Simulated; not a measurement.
{"formula": "Mg2Pd8Zn", "space_group": "P4/mmm", "property": "plasma frequency and Fermi velocity", "method": {"name": "r²SCAN", "program": "The DFT code and BoltzTraP2 26.3.1", "known_error": "In our tests on 28 metals, its plasma frequencies missed the measured ones by 13% in the median and were mostly too high, most of all in the magnets Fe and FeSn, at 1.7 and 2.6 times the measured."}, "notes": ["BoltzTraP2 interpolated the bands from 5184 irreducible k-points. The sums over the Fermi surface are at 300 K, without spin–orbit coupling. The plasma frequency is Drude's, unscreened. All electrons are taken to have one mean free path λ, which isn't calculated. Correlations that make electrons heavier are left out."], "values": {"plasma_frequency_eV": 4.03, "rms_fermi_velocity_1e5_m_per_s": 3.39, "resistivity_times_mean_free_path_1e-16_ohm_m2": 13.8, "lowest_plasma_frequency_eV": 3.96, "highest_plasma_frequency_eV": 4.07, "resistivity_times_mean_free_path_along_best_axis_1e-16_ohm_m2": 13.5, "resistivity_times_mean_free_path_along_worst_axis_1e-16_ohm_m2": 14.3}, "structure": {"cell": {"a": 3.98, "c": 10.78}, "sites": [["Mg", "2g", 0, 0, 0.3242], ["Pd", "2e", 0, 0.5, 0.5], ["Pd", "2h", 0.5, 0.5, 0.3202], ["Pd", "4i", 0, 0.5, 0.1416], ["Zn", "1a", 0, 0, 0]], "relaxed_in": "r²SCAN", "starting_structure": "a calculated one from the Alexandria database"}, "ground_state": {"method": "r²SCAN", "program": "dft", "energy_above_hull_meV_per_atom": 92, "magnetic_order": "none"}, "notes_on_the_results": {"notes": ["The plasma frequency is 4.07 eV in the ab plane and 3.96 along c, with a root mean square of 4.03. On their own k-mesh, these sums have 0.84 states per eV and atom at the Fermi level.", "The resistivity times λ is 13.5 × 10⁻¹⁶ Ω m² in the ab plane and 14.3 along c, with a harmonic mean of 13.8."]}, "run_times": {"this_property": ["r²SCAN single point with band energies (11 atoms, 256 k-points, bands at 50 k-points): 38 s on 4 vCPUs (Intel Xeon).", "r²SCAN single point with band energies, 17 runs (11 atoms, 256 k-points): from 13 s (bands at 320 k-points) to 47 s (bands at 767 k-points) on 16 vCPUs, summing to 7.0 min.", "BoltzTraP2, band interpolation and Boltzmann transport, 5 runs (11 atoms, 10 bands): from 3 s (50 irreducible k-points) to 35 s (1,887 irreducible k-points) on 4 vCPUs (AMD EPYC), summing to 68 s.", "BoltzTraP2, band interpolation and Boltzmann transport (11 atoms, 10 bands, 5,184 irreducible k-points): 3.2 min on 32 vCPUs (AMD EPYC).", "Together these used 3.7 vCPU-hours."]}}